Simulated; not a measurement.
{"property": "charge levels of a point defect", "host": "fluorite CaF₂", "formula": "CaF2", "space_group": "Fm-3m", "defect": "a vacancy of F", "symbol": "v_F", "method": "The defects' values and the gaps are calculated by DFT, and not measured. The main ones are the hybrid HSE06's, with PBE0's and r²SCAN's beside them where those were obtained. The program is the DFT code, a plane-wave PAW code, at 420 eV, with one mean-value k-point in each supercell. In every functional the cell is held at r²SCAN's lattice, and the host's sites and the distances between them are r²SCAN's. At each charge r²SCAN relaxed many starts in the small cell (sites, bonds made or broken, spins and random moves), and the best of those in the main cell. HSE06 then relaxed the best few at the charges that might be stable, with further starts where a carrier might settle on one atom. PBE0, whose gap is wider, relaxed HSE06's lowest states again. Charged cells have Kumagai and Oba's correction (Phys. Rev. B 89, 195205), by our own code, with the static permittivity. Band edges are the perfect crystal's in the same functional, a hybrid's from a coarse mesh plus r²SCAN's change to a fine one, and they aren't shifted to the measured gap. As a check of the size, r²SCAN's lowest structures were relaxed again in the large cell. There is no spin–orbit coupling, dispersion term or vibrational energy. Each run's spin is collinear and fixed. Open shells with no net spin were tried only on dangling bonds in a covalent crystal, or where some moments had turned over by themselves. Holes on separate anions were mostly tried only with parallel spins, so their net spin is undecided.", "known_error": "Against 60 measured levels of pairs, most of them in Si and none a deep one in an oxide, this method's HSE06 missed by 0.09 eV on average and by at most 0.42, so close levels or spins may be in the wrong order, and 14 of the 60 came out metastable or at or beyond a band's edge. Against 18 measured binding energies HSE06 missed by 0.21 eV on average and by at most 0.74, nearly always binding too strongly. Other functionals' values weren't checked against measurements. Levels in wide-gap oxides and nitrides are probably less sure, since they move with the share of exact exchange. The large cell moved about 95% of r²SCAN's levels and bindings by 0.09 eV or less, though it tends to move a layered host's further. Searching 61 defects again, with three times the random moves, found a lower state in HSE06 for 5 of them, by 0.2 to 0.5 eV, and at 7 of 183 stable charges.", "definitions": "Each charge has the lowest sites, shape and spin that were found for it, so a level may join states on unlike sites. Levels are thermodynamic. Stable charges, structures and unlabelled values are HSE06's. A level at or just beyond an edge is of a localised state, and may lie inside the real gap, above all where HSE06's is too narrow. Another functional's values are for the same charges, from its own valence band, and may lie outside its own gap. They're left out where no such state was obtained in it, or its lowest isn't counted. A state isn't counted if a carrier has over 30% of its weight spread on the far half of the atoms, so shallow, hydrogen-like levels are missing, and such a donor or acceptor shows as charged across the gap. Nor is one in which the host breaks down at an extreme charge, by joining its anions with more holes than the parts bring or by further atoms leaving their sites, though most that have a milder charge's shape do count, as do most pairs with v_O at +2. Such states weren't searched in full. A state's energy is its cell's less the perfect cell's, with its electrons exchanged at the valence band's top and no reservoir for its atoms. Its nearest atoms are in Å from its middle. An atom's moment is the spin in its share of the cell, which can be a neighbour's dangling bond's. A small v is a vacancy.", "band_gap_eV": {"HSE06": 9.45, "PBE0": 10.22, "r2SCAN": 8.03}, "stable_charges_in_HSE06": [1, 0, -1], "charge_transition_levels": [{"transition": "(+1/0)", "above_valence_band_eV": {"HSE06": 7.66, "PBE0": 8.06, "r2SCAN": 6.46, "r2SCAN_in_the_large_cell": 6.45}, "below_conduction_band_in_HSE06_eV": 1.79}, {"transition": "(0/-1)", "above_valence_band_eV": {"HSE06": 8.55, "PBE0": 8.96, "r2SCAN": 7.5, "r2SCAN_in_the_large_cell": 7.5}, "below_conduction_band_in_HSE06_eV": 0.9}], "states": [{"method": "HSE06", "charge": 1, "stable_for_fermi_levels_eV": [0.0, 7.66], "net_spin_μB": 0, "structure": "A 4-fold site of F is empty.", "energy_eV": {"HSE06": 804.437}, "of_which_Kumagai_Oba_correction_eV": 0.166, "nearest_atoms": ["F 0.00 2.46 0.00", "F 0.00 0.00 2.46", "F -2.46 -0.01 -0.01", "F 0.00 0.00 -2.46", "F 2.46 0.01 0.01", "F 0.00 -2.47 0.00", "Ca -1.46 1.46 -1.47", "Ca -1.46 -1.47 1.46", "Ca 1.46 -1.46 -1.46", "Ca 1.47 1.47 1.47"]}, {"method": "HSE06", "charge": 0, "stable_for_fermi_levels_eV": [7.66, 8.55], "net_spin_μB": 1, "structure": "A 4-fold site of F is empty. Its largest moments, in μB, are 0.15 on Ca, 0.15 on Ca, 0.15 on Ca and 0.15 on Ca.", "energy_eV": {"HSE06": 812.099}, "of_which_Kumagai_Oba_correction_eV": 0, "nearest_atoms": ["Ca 1.37 1.37 1.37", "Ca 1.37 -1.37 -1.38", "Ca -1.37 1.37 -1.37", "Ca -1.37 -1.38 1.37", "F -2.70 0.00 0.00", "F 0.00 0.00 -2.70", "F 0.00 0.00 2.70", "F 0.00 -2.70 0.00", "F 0.00 2.70 0.00", "F 2.70 0.00 0.00"]}, {"method": "HSE06", "charge": -1, "stable_for_fermi_levels_eV": [8.55, 9.45], "net_spin_μB": 0, "structure": "A 4-fold site of F is empty.", "energy_eV": {"HSE06": 820.652}, "of_which_Kumagai_Oba_correction_eV": 0.281, "nearest_atoms": ["Ca 1.31 1.31 1.31", "Ca -1.31 -1.31 1.31", "Ca 1.31 -1.31 -1.31", "Ca -1.31 1.31 -1.31", "F 0.00 -2.82 0.00", "F 0.00 0.00 -2.82", "F 0.00 0.00 2.82", "F 0.00 2.82 0.00", "F -2.82 0.00 0.00", "F 2.83 -0.01 0.00"]}, {"method": "HSE06", "charge": -2, "stable_for_fermi_levels_eV": null, "net_spin_μB": 1, "structure": "A 4-fold site of F is empty. Its largest moments, in μB, are 0.10 on Ca, 0.10 on Ca and 0.10 on Ca.", "energy_eV": {"HSE06": 830.746}, "of_which_Kumagai_Oba_correction_eV": 0.97}], "search": {"charges_tried": [-3, -2, -1, 0, 1], "r2SCAN_relaxations_in_the_small_cell": 273, "r2SCAN_relaxations_in_the_main_cell": 19, "HSE06_relaxations": 7}, "host_crystal": {"lattice": "relaxed in r²SCAN", "primitive_cell_Å": ["2.7193 -2.7193 0.0000", "-2.7193 0.0000 -2.7193", "2.7193 2.7193 0.0000"], "atoms_Å": ["Ca 0.0000 0.0000 0.0000", "F 1.3596 -1.3596 -1.3596", "F 1.3596 1.3596 -1.3596"], "static_permittivity_in_r2SCAN_xx_yy_zz": [7.2, 7.2, 7.2], "supercells": {"small": {"atoms": 72, "nearest_image_Å": 10.2}, "main": {"atoms": 120, "nearest_image_Å": 12.8, "matrix": [[-4, -3, -1], [-2, 2, 1], [-2, -3, -4]], "k_point": [0.23, -0.23, 0.25]}, "large": {"atoms": 240, "nearest_image_Å": 16.3}}}, "notes_on_the_results": {"notes_with_values_in_HSE06_unless_they_name_another_method": ["In HSE06 the host traps a hole by itself, 0.40 eV from the band's edge, so a further one that a defect holds no more than 0.05 eV deeper isn't counted."]}, "run_times": ["search of many r²SCAN relaxations, four at a time, in the small cell, 5 runs (71 atoms): 400 to 1,110 s each on 16 vCPUs (AMD EPYC).", "r²SCAN relaxation, in the main cell, 20 runs: 32 to 206 s each on 8 vCPUs (AMD EPYC).", "HSE06 band edges, in the primitive cell (3 atoms): 7 s on 32 vCPUs (AMD EPYC).", "r²SCAN band edges, in the primitive cell, 2 runs (3 atoms): 5 to 17 s each on 32 vCPUs (AMD EPYC).", "HSE06 relaxation, in the main cell, 8 runs: 5 to 11 s each on one H100.", "r²SCAN relaxation, in the large cell, 5 runs: 4 to 12 s each on one H100.", "PBE0 relaxation, in the main cell, 5 runs: 5 to 7 s each on one H100.", "PBE0 band edges, in the primitive cell (3 atoms): 6 s on 32 vCPUs (AMD EPYC)."]}